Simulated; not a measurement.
{"formula": "La4SiO8", "space_group": "Pnma", "property": "point defect", "of": {"defect": "Cl on O's site", "site": ["O", "8d", 0.0043, 0.5148, 0.26]}, "method": {"name": "DD-RSH-CAM supercell at one k-point, with the atoms held where r²SCAN left them after a search in PBEsol, and corrected for its size", "program": "VASP 6.6.1, with our DFT code for the band gap and the permittivities, and pydefect 0.10.1 for the correction", "known_error": "Seventeen donors' levels were 0.19 eV from measured ones on average, but the six deeper than 0.1 eV were 0.4 off and the worst 1.7."}, "notes": ["Only the nearest neighbours are listed, so longer bonds may be left out.", "In our tests on nine oxides of Zn, Cd or main-group metals, DD-RSH-CAM's gap was always wider than the measured one, by 0.7 eV on average. So this gap may be too wide, and levels may lie nearer one edge or both than is given.", "The remaining notes are on the crystal's structure and ground state.", "The gap in r²SCAN is typically 20 to 30% too narrow, by our tests."], "caution": "Some of these results are doubtful; see the notes after them.", "values": {"host_band_gap_eV": 7.06, "stable_charges": null, "transition_levels": null}, "structure": {"cell": {"a": 18.127, "b": 7.642, "c": 5.795}, "sites": [["La", "4c", 0.0095, 0.25, 0.0124], ["La", "4c", 0.2185, 0.25, 0.0275], ["La", "8d", 0.1053, 0.0085, 0.514], ["Si", "4c", 0.3082, 0.25, 0.4927], ["O", "4c", 0.1166, 0.25, 0.2592], ["O", "4c", 0.1246, 0.25, 0.7688], ["O", "4c", 0.3386, 0.25, 0.7605], ["O", "4c", 0.3764, 0.25, 0.3014], ["O", "8d", 0.0043, 0.5148, 0.26], ["O", "8d", 0.2409, 0.5747, 0.9328]], "relaxed_in": "r²SCAN", "starting_structure": "a guess, made by putting other elements into another crystal's structure, and relaxing or resizing it with learned potentials"}, "ground_state": {"method": "r²SCAN", "program": "our DFT code", "energy_above_hull_meV_per_atom": 0, "magnetic_order": "none"}, "notes_on_the_results": {"notes": ["Charges from +1 to −1 were calculated, in a supercell of 104 atoms whose images lie 9.6 Å apart. There, at one mean-value k-point, away from Γ, VASP relaxed twelve defect structures with PBEsol, and then, with r²SCAN, the best at each charge that the defect held. A relaxation stops, often at its first step in the second functional, once it is predicted to gain under 4 meV more in the first or 8 meV in the second, and that gain is counted. One that runs out of steps may have up to 50 meV left. The size correction (after Kumagai and Oba) uses a static permittivity of 15.2 to 19.7 by axis. Of three sites it is on the one that is lowest at a charge of +1, by 0.45 and 1.26 eV in PBEsol. Its other charges were started only there, and on another site its levels may differ. Of the six sites that O has, only three were calculated.", "VASP then ran DD-RSH-CAM on two of the defect's structures and on the perfect cell, with the atoms held. Those are the states that were stable in r²SCAN or might become so, and the hybrid hasn't tested any other charge. The valence-band top is the perfect cell's highest level, moved by r²SCAN's step from its k-point to the true top, and the gap of 7.1 eV is DD-RSH-CAM's by our DFT code. DD-RSH-CAM's share of exact exchange falls from 100% at short range to 26% at long range, which is the inverse of the crystal's electronic permittivity, and is half way between at 0.3 Å.", "A charge of −1 isn't counted, since its last carriers are probably the band's own, which only so small a cell holds near the defect.", "As the Fermi level rises through the gap, the defect's charge seems to go from +1 to −1. (+1/−1) isn't settled: at a charge of 0, the search for a trapped electron found only one that has at most a quarter of its orbital on any one atom, and whose depth this method can't give. Such a carrier can still be a small polaron that one atom shares with its neighbours. By r²SCAN or r²SCAN+rVV10, with the self-interaction taken out, most that we examined had over two thirds of their orbital on seven atoms. Whatever that state's energy, the charges +1 and −1 cross 6.10 eV above the valence-band top and 0.95 eV below the conduction-band bottom, so the donor level is at least that deep. The charge of −1 may not be stable at all, since the state at a charge of 0 may lie lower.", "Counting from the valence-band top, the study from r²SCAN's energies, in HSE06's gap of 5.7 eV, has (+1/−1) unsettled at 5.48 eV. Not all of that study's levels are settled.", "At a charge of +1, it has 4 La at 2.67 to 2.89 Å and 5 O at 2.80 to 3.16 Å, where O had 4 La at 2.36 to 2.48 Å and 4 O at 2.80 to 3.03 Å, and lies 0.4 Å off the site. At a charge of −1, it has 4 La at 2.68 to 2.91 Å and 5 O at 2.83 to 3.16 Å, where O had 4 La at 2.36 to 2.48 Å and 4 O at 2.80 to 3.03 Å, and lies 0.5 Å off the site.", "Much of the conduction-band bottom lies on La, whose 4f levels r²SCAN misplaces, so the defect's levels are less sure than usual. At a charge of −1 the extra electrons spread widely from each of the search's usual starting structures that settled in PBEsol, whose conduction band lies too low. A DX centre isn't ruled out."]}, "run_times": {"this_property": ["Our DFT code, r²SCAN DFPT permittivity and Born charges with their ground state (52 atoms, 12 k-points, further k-points of its own for the field's response): 57 s on 16 vCPUs (AMD EPYC).", "Our DFT code, RPA@r²SCAN dielectric matrix at one q-point with its ground state (52 atoms, 2 k-points, 3,349 empty bands, 100 eV screening cutoff): 6.5 min on 16 vCPUs (Intel Xeon).", "Our DFT code, DD-RSH-CAM single point (52 atoms, 8 k-points): 4.5 min on 32 vCPUs (Intel Xeon).", "Our DFT code, DD-RSH-CAM's screened stand-in single point with band energies (52 atoms, 8 k-points, bands at 2 k-points): 8.8 min on 32 vCPUs (Intel Xeon).", "Our DFT code, r²SCAN single point (52 atoms, 12 k-points): 14 s on 4 vCPUs (AMD EPYC).", "Our DFT code, HSE06 single point with band energies (52 atoms, 8 k-points, bands at 2 k-points): 5.4 min on 32 vCPUs (AMD EPYC).", "Our DFT code, r²SCAN single point with band energies (52 atoms, 30 k-points, bands at 4 k-points): 11 s on 16 vCPUs (AMD EPYC).", "Our DFT code, r²SCAN DFPT Γ-point phonons, permittivity and Born charges with their ground state (52 atoms, 12 k-points, further k-points of its own for the field's response): 3.9 min on 16 vCPUs (Intel Xeon).", "pydefect, finite-size charge corrections, 22 runs: 2 to 6 s each on 4 vCPUs, summing to 76 s.", "Its runs, timed or not, include those on the perfect crystal, and the semilocal search for the defect's structures."]}}